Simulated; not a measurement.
{"material": "amorphous In₄₉Sn₂₈Si₂₃ oxide", "family": "amorphous oxide semiconductors", "design": {"base": "In", "second": "Sn", "second_percent": 28, "third": "Si", "third_percent": 23, "fourth": null, "fourth_percent": 0}, "nominal_atomic_percent": {"In": 17.79, "O": 63.7, "Si": 8.35, "Sn": 10.16}, "method": "One cell of this glass, which learned potentials quenched from the melt and DFT then relaxed. One cell's values scatter about the glass's. Springs kept the hot anions from pairing. So fast a quench leaves more disorder than a real glass has, and the composition may really crystallise or unmix. VASP then calculated the cells in r²SCAN+rVV10 at one k-point, without spin. A cell counts as relaxed if no force is over 0.15 eV/Å. A learned potential proposes how the ions follow a strain or a field, and directions in which it slides are pinned. That can leave one cell's modulus a fifth too high. The moduli are Voigt's averages, an upper bound. Neighbours are counted within 1.32 times the cation's usual distance to its three nearest anions, and their means are over the cations. The mean bond length averages each kind of bond's median. The formation energy is from the elements' crystals and molecules, whose runs had their own cutoff and k-meshes, with no correction. The electrons' responses are plain r²SCAN's. ε∞ is from our DFT code, by perturbation theory on a 3×3×3 mesh, with the cells as VASP had relaxed them. The ions' part of κ is VASP's, with Born charges from a finite field at one k-point. The spectrum is VASP's, of independent electrons on a 3×3×3 mesh, with the empty bands raised by HSE06's shift. Tauc's line is fitted where α is 30,000 to 200,000 per cm, and no gap is given where it ends well below the cells' lowest transitions. The index is at 633 nm, from our DFT code's ε∞, with that spectrum's dispersion.", "check_against_measurements": {"summary": "Against measurements on dense films and bulk glasses of oxides and oxynitrides, this method's mean error, and its root-mean-square error in a change, were: density 1% low and 5% (45 cases); Young's modulus 18% low and 21% (29 cases); index 1% high and 3% (34 cases); dielectric constant κ 3% low and 37% (76 cases); Tauc gap 13% low and 23% (31 cases, and 1 with no value). Over amorphous materials of all sorts, they were 1% high and 2% for 50 bond lengths, and 1% high and 13% for 53 coordination numbers. No formation energy or thermal conductivity was compared. Those cases had ε∞ from VASP's finite field at one k-point, so the index and κ with our DFT code's ε∞ haven't been compared with measurements.", "properties": {"density": {"bar": "met", "least_change_taken_as_resolved": "12%"}, "Young's modulus": {"bar": "missed, with an error in a change of 21% (23% among films), against a bar of 11% and 64% for predicting no change", "least_change_taken_as_resolved": "26%"}, "refractive index": {"bar": "missed, with an error in a change of 4.1% among films, against a bar of 3.5% and 19% for predicting no change", "least_change_taken_as_resolved": "7%"}, "dielectric constant κ": {"bar": "missed, with an error in a change of 37% (45% among films), against a bar of 15% and 90% for predicting no change", "least_change_taken_as_resolved": "57%"}, "mean bond length": {"bar": "missed, with an error in a change of 2.7% among films, against a bar of 2% and 22% for predicting no change", "least_change_taken_as_resolved": "4%"}, "mean coordination number": {"bar": "missed, with an error in a change of 13% (15% among films), against a bar of 10% and 69% for predicting no change", "least_change_taken_as_resolved": "17%"}}}, "atoms_in_the_cell": {"In": 18, "O": 65, "Si": 9, "Sn": 10}, "density_g_per_cm3": 5.887, "youngs_modulus_gpa": 95.966, "mean_coordination": 5.378, "mean_bond_length_angstrom": 2.044, "formation_energy_ev_per_atom": -2.064, "static_dielectric_constant": 13.438, "refractive_index": 2.008, "bulk_modulus_gpa": 106.102, "shear_modulus_gpa": 35.563, "electronic_dielectric_constant": 3.875, "hse06_gap_between_levels_at_gamma_ev": 2.614, "failures": [], "structure_from_the_learned_potential": {"cubic_cell_side_angstrom": 10.892, "positions_angstrom": {"In": [[8.314, 6.643, 7.059], [10.167, 10.343, 2.44], [0.997, 9.249, 7.504], [7.375, 9.286, 1.353], [7.242, 4.677, 3.093], [1.122, 2.397, 0.42], [0.415, 5.785, 8.413], [2.484, 1.771, 3.906], [4.599, 3.549, 1.174], [1.823, 2.427, 7.527], [10.258, 4.567, 5.301], [9.756, 2.548, 2.865], [6.537, 9.461, 8.165], [3.97, 0.854, 9.82], [7.87, 1.661, 5.496], [7.632, 1.862, 10.837], [9.197, 7.399, 3.59], [1.797, 6.348, 0.424]], "O": [[8.464, 9.276, 3.094], [2.674, 9.11, 2.541], [2.071, 5.306, 9.524], [6.088, 5.047, 4.897], [1.203, 8.378, 9.513], [3.182, 1.646, 5.966], [3.412, 3.7, 4.137], [8.544, 3.344, 4.387], [7.827, 8.251, 9.446], [2.672, 10.205, 8.275], [5.606, 8.998, 4.511], [9.647, 1.794, 9.664], [6.6, 0.477, 4.265], [6.036, 5.135, 1.362], [1.664, 6.995, 7.148], [9.429, 5.407, 2.814], [5.06, 9.893, 9.518], [0.163, 3.908, 7.348], [7.633, 0.568, 1.571], [5.897, 2.903, 2.801], [5.372, 1.721, 0.39], [7.265, 3.253, 9.233], [1.451, 5.458, 4.954], [3.046, 4.111, 7.134], [0.638, 4.357, 1.186], [9.602, 0.815, 4.425], [5.701, 2.36, 5.923], [4.251, 7.376, 8.621], [3.426, 7.646, 0.394], [5.533, 4.747, 7.555], [7.637, 0.208, 9.288], [7.145, 6.844, 3.429], [6.112, 7.788, 0.381], [2.15, 8.006, 4.831], [10.696, 1.261, 1.558], [3.319, 5.179, 1.459], [9.927, 4.66, 9.713], [10.73, 6.839, 0.19], [4.788, 4.367, 9.896], [9.385, 9.53, 0.554], [8.296, 6.605, 0.568], [8.583, 3.401, 1.237], [0.554, 3.332, 3.879], [3.064, 10.474, 0.381], [8.849, 1.582, 7.355], [8.535, 4.568, 6.939], [0.504, 1.315, 6.436], [2.124, 2.034, 9.585], [3.868, 0.553, 2.867], [3.883, 6.239, 5.932], [5.025, 10.68, 6.379], [6.934, 5.841, 9.314], [4.296, 6.895, 3.401], [0.142, 8.577, 3.106], [10.067, 10.152, 8.625], [10.794, 9.705, 5.872], [1.576, 6.618, 2.572], [7.467, 10.24, 6.38], [1.108, 0.263, 3.989], [2.596, 2.723, 1.9], [9.628, 6.557, 5.432], [6.583, 7.62, 6.694], [4.604, 1.798, 8.17], [5.322, 9.9, 1.769], [9.935, 7.31, 8.243]], "Si": [[3.684, 10.137, 1.857], [0.082, 0.3, 5.271], [4.623, 1.331, 6.655], [7.238, 7.021, 10.359], [6.216, 10.183, 5.335], [9.096, 0.551, 8.673], [1.676, 8.093, 3.287], [2.285, 6.639, 5.69], [6.164, 4.423, 9.02]], "Sn": [[5.856, 0.976, 2.44], [4.814, 6.695, 1.564], [1.95, 4.622, 3.004], [9.661, 5.163, 0.798], [4.577, 4.12, 5.731], [10.048, 8.443, 9.952], [9.239, 3.389, 8.348], [3.713, 5.529, 8.405], [5.687, 7.059, 4.853], [3.306, 8.837, 9.621]]}}, "structure_relaxed_by_dft": {"cubic_cell_side_angstrom": 10.865, "positions_angstrom": {"In": [[8.293, 6.648, 7.069], [10.115, 10.336, 2.447], [0.942, 9.15, 7.443], [7.352, 9.241, 1.394], [7.236, 4.674, 3.073], [1.118, 2.384, 0.399], [0.405, 5.745, 8.413], [2.448, 1.77, 3.881], [4.582, 3.548, 1.187], [1.831, 2.388, 7.497], [10.239, 4.572, 5.283], [9.746, 2.557, 2.859], [6.523, 9.422, 8.151], [3.999, 0.888, 9.827], [7.845, 1.697, 5.473], [7.634, 1.848, 10.826], [9.176, 7.401, 3.606], [1.806, 6.409, 0.408]], "O": [[8.425, 9.275, 3.137], [2.656, 9.106, 2.538], [2.062, 5.277, 9.526], [6.09, 5.038, 4.875], [1.217, 8.349, 9.547], [3.183, 1.634, 5.919], [3.414, 3.708, 4.096], [8.537, 3.364, 4.383], [7.83, 8.193, 9.395], [2.626, 10.125, 8.154], [5.594, 8.98, 4.493], [9.635, 1.784, 9.638], [6.598, 0.481, 4.264], [6.015, 5.131, 1.358], [1.665, 6.955, 7.143], [9.436, 5.407, 2.834], [5.03, 9.891, 9.472], [0.163, 3.879, 7.329], [7.639, 0.566, 1.594], [5.894, 2.905, 2.815], [5.394, 1.728, 0.404], [7.25, 3.22, 9.213], [1.439, 5.453, 4.928], [3.027, 4.095, 7.097], [0.624, 4.327, 1.2], [9.56, 0.831, 4.402], [5.696, 2.357, 5.903], [4.243, 7.331, 8.625], [3.442, 7.69, 0.398], [5.519, 4.723, 7.534], [7.621, 0.186, 9.278], [7.124, 6.848, 3.397], [6.1, 7.781, 0.369], [2.12, 8.004, 4.834], [10.662, 1.26, 1.537], [3.305, 5.194, 1.433], [9.874, 4.646, 9.695], [10.694, 6.808, 0.17], [4.766, 4.328, 9.879], [9.348, 9.494, 0.571], [8.27, 6.59, 0.6], [8.54, 3.41, 1.254], [0.58, 3.306, 3.873], [3.045, 10.488, 0.381], [8.813, 1.574, 7.332], [8.508, 4.571, 6.931], [0.5, 1.287, 6.414], [2.131, 2.011, 9.55], [3.867, 0.561, 2.877], [3.879, 6.233, 5.902], [5.057, 10.649, 6.386], [6.923, 5.797, 9.311], [4.276, 6.888, 3.396], [0.12, 8.559, 3.08], [10.059, 10.119, 8.61], [10.692, 9.656, 5.831], [1.57, 6.622, 2.559], [7.49, 10.166, 6.372], [1.083, 0.238, 3.96], [2.601, 2.709, 1.868], [9.602, 6.555, 5.438], [6.543, 7.587, 6.688], [4.574, 1.806, 8.142], [5.307, 9.876, 1.76], [9.957, 7.324, 8.199]], "Si": [[3.669, 10.127, 1.852], [0.056, 0.28, 5.247], [4.616, 1.319, 6.629], [7.225, 6.99, 10.339], [6.239, 10.144, 5.327], [9.076, 0.539, 8.646], [1.656, 8.093, 3.284], [2.283, 6.624, 5.674], [6.144, 4.386, 8.998]], "Sn": [[5.851, 0.98, 2.447], [4.801, 6.696, 1.56], [1.944, 4.626, 2.979], [9.643, 5.152, 0.811], [4.571, 4.11, 5.699], [10.028, 8.429, 9.936], [9.216, 3.373, 8.32], [3.695, 5.489, 8.39], [5.676, 7.044, 4.84], [3.287, 8.832, 9.556]]}}, "run_times": ["r²SCAN response to a field in our DFT code, 4 runs (99 to 102 atoms): 27 to 29 s each on one H100."]}